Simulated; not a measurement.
{"material": "NbN on O-terminated diamond(001)", "family": "contacts to diamond", "design": {"semiconductor": "diamond", "face": "(001)", "contact": "NbN", "termination": "O"}, "name": "NbN on O-terminated diamond(001)", "semiconductor": "diamond", "semiconductor_face": "(001)", "contact": "NbN", "contact_structure": "rock salt", "contact_space_group": "Fm-3m", "spin": "none, so any magnetic order is left out", "terminating_element": "O", "segregated_element": null, "method": "Periodic cells of alternating semiconductor and contact, each with two interfaces and its own orientation of the contact, which takes the strain. The learned potential PET-MAD chose each cell's endings and arrangement. Our DFT code then relaxed all but the semiconductor's middle in r²SCAN (PAW, 480 eV). A barrier joins r²SCAN's Fermi level to the bulk's HSE06 band edges through the electrostatic potential in that middle, with spin–orbit coupling in the valence edge. It and the interface energy are means of the cell's two interfaces. The interface energy is against the bulk semiconductor and the strained contact, whose strain energy is the learned potential's, at the chemical potentials given, which are in the middle of any range that is left free, and against the pure element for any added atoms. That with no reservoir has each cell at the potentials that favour it least, of those that the two crystals allow. A relaxation has settled once its forces are under 0.12 eV/Å and the next step promises under 0.03 eV, or once they are under 0.35 eV/Å and two steps have gained under 0.03 eV.", "check_against_measurements": {"summary": "This method failed its comparison with measurements on such contacts. Against published hole barriers of 38 contacts on bare or terminated diamond, it was 0.62 eV off (root mean square), and 0.31 eV too high on average. The difference between two contacts or terminations was 0.66 eV off, which ties with the 0.67 eV of predicting none. Compounds and interface energies are unchecked. That comparison came before terminated faces were made to keep their order, and a rerun of most of those cases was no better. The calculated gap is 5.30 eV, against a measured 5.47 (as quoted by Baumann and Nemanich, Journal of Applied Physics 83, 2072, 1998). So these values are this method's, and aren't known to be a real contact's.", "properties": {}}, "notes": ["with one cell, the barrier is that of the arrangement found, and another search could give a different one", "the interface energy includes the added atoms' binding, against their own gas or crystal, so it can be negative", "every interface is clean and at 0 K; the search lets the outer 3 to 4 Å of each crystal mix, which for a reactive metal can take up most or all of the contact, as that may be only 11 Å thick", "the search is short and can miss the lowest arrangement, and the barriers have no image lowering or band bending", "the k-mesh is shifted to leave out the zone's centre, so states at a band's very edge aren't sampled; a negative barrier means that the Fermi level lies in the band, and its size is rough", "VASP supplied the band edges' small steps from the k-mesh to the true extrema, and the spin–orbit shift", "each face has one terminating atom for each of its outer atoms, and the search favoured arrangements that keep that layer on it under the contact"], "electron_barrier_eV": 3.28, "hole_barrier_eV": 2.02, "hse06_band_gap_eV": 5.3, "interface_energy_J_per_m2": -4.55, "interface_energy_with_no_reservoir_J_per_m2": -4.32, "values_are": "means over the cells", "cells_without_a_result": 0, "barrier_standard_error_eV": 0.52, "barrier_standard_error_is": "from the 0.52 eV by which such a contact's cells usually scatter", "chemical_potentials_against_the_elements_eV": {"C": 0.0, "Nb": -1.11, "N": -1.11}, "cells": [{"contact_face": "(111)", "contact_strains_percent": [-3.1, -6.8], "area_angstrom2": 38.0, "formula": "C132N20Nb21O12", "electron_barrier_eV": 3.28, "hole_barrier_eV": 2.02, "interface_energy_J_per_m2": -4.55, "rough_electron_barriers_at_the_semiconductors_upper_and_lower_faces_from_the_field_in_its_middle_eV": [3.17, 3.39], "k_mesh": [6, 4, 1], "largest_force_eV_per_angstrom": 0.276, "relaxation_settled": true, "thickest_mixed_layer_angstrom": 0.0, "contact_atoms": 41, "contact_atoms_over_3.6_angstrom_from_the_semiconductors": 35, "structure_from_the_learned_potential": {"lattice_angstrom": [[-5.035, 0.0, 0.0], [-2.518, -7.553, 0.0], [0.637, -3.509, 34.319]], "species": ["Nb", "Nb", "Nb", "Nb", "Nb", "N", "N", "N", "N", "N", "Nb", "Nb", "Nb", "O", "O", "O", "O", "O", "O", "C", "C", "C", "C", "C", "C", "C", "C", "C", "C", "C", "C", "C", "C", "C", "C", "C", "C", "C", "C", "C", "C", "C", "C", "C", "C", "C", "C", "C", "C", "C", "C", "C", "C", "C", "C", "C", "C", "C", "C", "C", "C", "C", "C", "C", "C", "C", "C", "C", "C", "C", "C", "C", "C", "C", "C", "C", "C", "C", "C", "C", "C", "C", "C", "C", "C", "C", "C", "C", "C", "C", "C", "C", "C", "C", "C", "C", "C", "C", "C", "C", "C", "C", "C", "C", "C", "C", "C", "C", "C", "C", "C", "C", "C", "C", "C", "C", "C", "C", "C", "C", "C", "C", "C", "C", "C", "C", "C", "C", "C", "C", "C", "C", "C", "C", "C", "C", "C", "C", "C", "C", "C", "C", "C", "C", "C", "C", "C", "C", "C", "C", "C", "O", "O", "O", "O", "O", "O", "Nb", "Nb", "Nb", "N", "N", "N", "N", "N", "Nb", "Nb", "Nb", "Nb", "Nb", "N", "N", "N", "N", "N", "Nb", "Nb", "Nb", "Nb", "Nb", "N", "N", "N", "N", "N"], "cartesian_positions_angstrom": [[-5.693, -2.254, -14.044], [-3.002, -3.832, -14.004], [-2.997, -6.906, -13.936], [-5.649, -5.381, -13.899], [-3.106, -0.771, -13.928], [-3.922, -2.346, -12.836], [-3.878, -5.348, -12.737], [-1.344, -3.752, -12.637], [-1.371, -0.892, -12.597], [-6.453, -6.859, -12.498], [-2.323, -5.2, -11.503], [-5.274, -2.53, -11.338], [-2.514, 0.002, -11.177], [-3.955, -3.776, -10.288], [-3.614, -6.365, -10.224], [-3.882, -1.197, -10.228], [-1.388, -3.771, -10.094], [-1.315, -1.302, -10.072], [-6.166, -6.225, -10.043], [-4.229, -3.8, -8.924], [-3.315, -6.304, -8.859], [-4.22, -1.24, -8.86], [-5.916, -3.81, -8.824], [-0.829, -1.268, -8.792], [-6.688, -6.278, -8.788], [-3.849, -2.524, -8.073], [-3.786, -5.043, -8.066], [-3.688, -7.553, -8.014], [-3.846, -0.004, -8.009], [-1.173, -2.537, -8.0], [-6.308, -5.036, -7.979], [-2.516, -2.52, -7.203], [-2.509, -0.01, -7.186], [-5.035, -5.101, -7.117], [-2.533, -4.972, -7.113], [-5.02, -2.53, -7.062], [-2.512, -7.553, -7.036], [-2.517, -1.267, -6.277], [-2.526, -3.758, -6.24], [-5.031, -6.32, -6.241], [-5.023, -3.793, -6.22], [-2.525, -6.28, -6.206], [-5.03, -1.268, -6.185], [-1.255, -3.78, -5.346], [-3.774, -3.772, -5.337], [-1.265, -1.268, -5.338], [-3.766, -1.26, -5.339], [-6.29, -6.296, -5.338], [-3.782, -6.296, -5.332], [-3.774, -0.002, -4.447], [-6.294, -5.037, -4.451], [-1.263, -2.526, -4.449], [-1.26, -0.005, -4.45], [-3.778, -5.033, -4.447], [-3.773, -2.517, -4.443], [-5.036, -5.036, -3.561], [-5.036, -2.518, -3.561], [-2.518, -5.036, -3.561], [-2.518, -2.518, -3.561], [-2.518, 0.0, -3.561], [0.0, 0.0, -3.561], [-5.036, -3.777, -2.67], [-5.036, -1.259, -2.67], [-2.518, -3.777, -2.67], [-2.518, -1.259, -2.67], [-5.036, -6.294, -2.67], [-2.518, -6.294, -2.67], [-3.777, -6.294, -1.78], [-3.777, -3.777, -1.78], [-6.294, -6.294, -1.78], [-6.294, -3.777, -1.78], [-1.259, -1.259, -1.78], [-3.777, -1.259, -1.78], [-3.777, -5.036, -0.89], [-3.777, -2.518, -0.89], [-6.294, -5.036, -0.89], [-1.259, -2.518, -0.89], [-1.259, 0.0, -0.89], [-3.777, 0.0, -0.89], [-2.518, -7.553, 0.0], [-2.518, -5.036, 0.0], [-5.036, -7.553, 0.0], [-5.036, -5.036, 0.0], [-5.036, -2.518, 0.0], [-2.518, -2.518, 0.0], [-2.518, -6.294, 0.89], [-2.518, -3.777, 0.89], [-5.036, -6.294, 0.89], [-5.036, -3.777, 0.89], [-5.036, -1.259, 0.89], [-2.518, -1.259, 0.89], [-3.777, -1.259, 1.78], [-6.294, -6.294, 1.78], [-1.259, -1.259, 1.78], [-3.777, -6.294, 1.78], [-3.777, -3.777, 1.78], [-1.259, -3.777, 1.78], [-6.294, -7.553, 2.67], [-6.294, -5.036, 2.67], [-3.777, -7.553, 2.67], [-3.777, -5.036, 2.67], [-3.777, -2.518, 2.67], [-1.259, -2.518, 2.67], [-2.518, -2.518, 3.561], [-5.036, -7.553, 3.561], [-5.036, -2.518, 3.561], [-2.518, -7.553, 3.561], [-2.518, -5.036, 3.561], [-5.036, -5.036, 3.561], [-2.512, -6.292, 4.448], [-5.031, -1.262, 4.448], [-2.514, -3.77, 4.45], [-5.035, -3.78, 4.45], [-2.515, -1.257, 4.45], [-5.035, -6.298, 4.451], [-1.256, -3.777, 5.342], [-6.295, -6.304, 5.34], [-3.769, -6.297, 5.336], [-1.252, -1.249, 5.336], [-3.777, -1.256, 5.338], [-3.775, -3.774, 5.336], [-1.258, -2.509, 6.224], [-6.294, -5.043, 6.224], [-3.766, -7.552, 6.236], [-3.784, -0.007, 6.239], [-3.771, -5.035, 6.224], [-3.775, -2.512, 6.227], [-2.512, -0.004, 7.081], [-2.517, -2.54, 7.105], [-5.031, -5.015, 7.093], [-2.516, -5.069, 7.123], [-5.035, -2.485, 7.125], [-2.52, -7.556, 7.172], [-5.036, -6.29, 7.928], [-2.518, -1.269, 7.946], [-5.04, -3.7, 7.991], [-2.524, -3.85, 7.993], [-2.52, -6.304, 8.087], [-5.038, -1.254, 8.098], [-1.266, -3.775, 8.889], [-6.213, -6.301, 8.892], [-3.785, -3.778, 8.897], [-3.697, -1.266, 8.927], [-3.863, -6.291, 8.915], [-1.342, -1.264, 8.936], [-5.902, -5.025, 9.689], [-4.226, -5.011, 9.711], [-3.353, -2.542, 9.741], [-5.857, -7.551, 9.733], [-1.686, -2.543, 9.746], [-1.698, 0.003, 9.754], [-6.366, -5.082, 10.97], [-3.895, -5.045, 11.03], [-6.265, -7.524, 11.053], [-3.729, -2.57, 11.068], [-1.288, -2.559, 11.088], [-1.299, 0.004, 11.1], [-5.028, -1.266, 11.956], [-2.604, -4.068, 12.339], [-5.15, -6.05, 12.39], [-5.916, -4.332, 13.413], [-3.4, -5.771, 13.442], [-3.406, -2.763, 13.604], [-5.955, -7.42, 13.621], [-0.897, -1.273, 13.683], [-4.301, -4.328, 14.834], [-6.762, -5.806, 14.829], [-4.174, -1.343, 14.854], [-1.644, -2.898, 14.872], [-4.201, -7.216, 14.885], [-4.998, -2.777, 16.304], [-2.44, -1.29, 16.121], [-2.472, -7.38, 16.232], [-5.134, -5.779, 16.284], [-2.616, -4.348, 16.253], [-3.406, -5.94, 17.546], [-5.942, -4.22, 17.578], [-3.23, -2.738, 17.612], [-0.895, -1.265, 17.638], [-5.768, -7.397, 17.604], [-4.142, -4.331, 18.86], [-1.582, -2.769, 19.058], [-4.159, -1.318, 18.947], [-4.148, -7.344, 19.082], [-6.73, -5.801, 18.872]]}, "structure_relaxed_in_r2scan": {"lattice_angstrom": [[-5.035, 0.0, 0.0], [-2.518, -7.553, 0.0], [0.813, -3.494, 34.358]], "species": ["Nb", "Nb", "Nb", "Nb", "Nb", "N", "N", "N", "N", "N", "Nb", "Nb", "Nb", "O", "O", "O", "O", "O", "O", "C", "C", "C", "C", "C", "C", "C", "C", "C", "C", "C", "C", "C", "C", "C", "C", "C", "C", "C", "C", "C", "C", "C", "C", "C", "C", "C", "C", "C", "C", "C", "C", "C", "C", "C", "C", "C", "C", "C", "C", "C", "C", "C", "C", "C", "C", "C", "C", "C", "C", "C", "C", "C", "C", "C", "C", "C", "C", "C", "C", "C", "C", "C", "C", "C", "C", "C", "C", "C", "C", "C", "C", "C", "C", "C", "C", "C", "C", "C", "C", "C", "C", "C", "C", "C", "C", "C", "C", "C", "C", "C", "C", "C", "C", "C", "C", "C", "C", "C", "C", "C", "C", "C", "C", "C", "C", "C", "C", "C", "C", "C", "C", "C", "C", "C", "C", "C", "C", "C", "C", "C", "C", "C", "C", "C", "C", "C", "C", "C", "C", "C", "C", "O", "O", "O", "O", "O", "O", "Nb", "Nb", "Nb", "N", "N", "N", "N", "N", "Nb", "Nb", "Nb", "Nb", "Nb", "N", "N", "N", "N", "N", "Nb", "Nb", "Nb", "Nb", "Nb", "N", "N", "N", "N", "N"], "cartesian_positions_angstrom": [[-5.761, -2.298, -14.083], [-3.068, -3.8, -14.03], [-2.992, -6.856, -13.938], [-5.749, -5.393, -13.824], [-3.223, -0.771, -13.971], [-3.992, -2.335, -12.823], [-3.934, -5.382, -12.699], [-1.436, -3.705, -12.607], [-1.448, -0.921, -12.652], [-6.545, -6.961, -12.437], [-2.327, -5.223, -11.524], [-5.307, -2.548, -11.346], [-2.5, 0.049, -11.262], [-3.972, -3.768, -10.294], [-3.637, -6.348, -10.206], [-3.868, -1.197, -10.227], [-1.411, -3.78, -10.092], [-1.304, -1.282, -10.102], [-6.186, -6.231, -10.046], [-4.241, -3.797, -8.926], [-3.33, -6.299, -8.855], [-4.216, -1.236, -8.872], [-5.928, -3.803, -8.825], [-0.837, -1.26, -8.812], [-6.692, -6.27, -8.79], [-3.859, -2.52, -8.069], [-3.787, -5.036, -8.062], [-3.698, -7.552, -8.019], [-3.853, 0.003, -8.013], [-1.184, -2.526, -8.004], [-6.308, -5.03, -7.978], [-2.524, -2.506, -7.208], [-2.517, -0.004, -7.195], [-5.036, -5.102, -7.117], [-2.534, -4.967, -7.116], [-5.03, -2.525, -7.06], [-2.52, -7.552, -7.042], [-2.519, -1.255, -6.279], [-2.527, -3.751, -6.25], [-5.031, -6.319, -6.239], [-5.027, -3.792, -6.225], [-2.524, -6.277, -6.212], [-5.034, -1.262, -6.19], [-1.26, -3.775, -5.351], [-3.777, -3.772, -5.342], [-1.266, -1.267, -5.341], [-3.77, -1.261, -5.341], [-6.293, -6.291, -5.339], [-3.779, -6.295, -5.335], [-3.776, -0.0, -4.45], [-6.294, -5.031, -4.452], [-1.26, -2.523, -4.452], [-1.259, -0.002, -4.453], [-3.778, -5.033, -4.449], [-3.774, -2.519, -4.446], [-5.036, -5.036, -3.561], [-5.036, -2.518, -3.561], [-2.518, -5.036, -3.561], [-2.518, -2.518, -3.561], [-2.518, 0.0, -3.561], [0.0, 0.0, -3.561], [-5.036, -3.777, -2.67], [-5.036, -1.259, -2.67], [-2.518, -3.777, -2.67], [-2.518, -1.259, -2.67], [-5.036, -6.294, -2.67], [-2.518, -6.294, -2.67], [-3.777, -6.294, -1.78], [-3.777, -3.777, -1.78], [-6.294, -6.294, -1.78], [-6.294, -3.777, -1.78], [-1.259, -1.259, -1.78], [-3.777, -1.259, -1.78], [-3.777, -5.036, -0.89], [-3.777, -2.518, -0.89], [-6.294, -5.036, -0.89], [-1.259, -2.518, -0.89], [-1.259, 0.0, -0.89], [-3.777, 0.0, -0.89], [-2.518, -7.553, 0.0], [-2.518, -5.036, 0.0], [-5.036, -7.553, 0.0], [-5.036, -5.036, 0.0], [-5.036, -2.518, 0.0], [-2.518, -2.518, 0.0], [-2.518, -6.294, 0.89], [-2.518, -3.777, 0.89], [-5.036, -6.294, 0.89], [-5.036, -3.777, 0.89], [-5.036, -1.259, 0.89], [-2.518, -1.259, 0.89], [-3.777, -1.259, 1.78], [-6.294, -6.294, 1.78], [-1.259, -1.259, 1.78], [-3.777, -6.294, 1.78], [-3.777, -3.777, 1.78], [-1.259, -3.777, 1.78], [-6.294, -7.553, 2.67], [-6.294, -5.036, 2.67], [-3.777, -7.553, 2.67], [-3.777, -5.036, 2.67], [-3.777, -2.518, 2.67], [-1.259, -2.518, 2.67], [-2.518, -2.518, 3.561], [-5.036, -7.553, 3.561], [-5.036, -2.518, 3.561], [-2.518, -7.553, 3.561], [-2.518, -5.036, 3.561], [-5.036, -5.036, 3.561], [-2.516, -6.294, 4.45], [-5.037, -1.26, 4.45], [-2.517, -3.772, 4.451], [-5.036, -3.779, 4.451], [-2.518, -1.258, 4.452], [-5.034, -6.297, 4.451], [-1.259, -3.778, 5.342], [-6.296, -6.294, 5.34], [-3.771, -6.298, 5.34], [-1.256, -1.261, 5.343], [-3.782, -1.257, 5.339], [-3.776, -3.778, 5.34], [-1.258, -2.516, 6.235], [-6.297, -5.036, 6.233], [-3.768, -7.558, 6.236], [-3.788, -0.002, 6.232], [-3.773, -5.039, 6.229], [-3.78, -2.513, 6.227], [-2.521, -0.01, 7.081], [-2.525, -2.537, 7.106], [-5.032, -5.022, 7.104], [-2.519, -5.064, 7.135], [-5.033, -2.485, 7.133], [-2.517, -7.557, 7.174], [-5.037, -6.3, 7.935], [-2.518, -1.27, 7.952], [-5.035, -3.704, 7.997], [-2.519, -3.841, 8.001], [-2.517, -6.305, 8.091], [-5.036, -1.252, 8.101], [-1.26, -3.774, 8.891], [-6.217, -6.295, 8.909], [-3.778, -3.777, 8.907], [-3.698, -1.266, 8.944], [-3.855, -6.292, 8.913], [-1.336, -1.264, 8.926], [-5.904, -5.016, 9.699], [-4.229, -5.018, 9.72], [-3.337, -2.548, 9.754], [-5.843, -7.548, 9.759], [-1.664, -2.538, 9.743], [-1.677, -0.0, 9.744], [-6.371, -5.041, 10.978], [-3.902, -5.064, 11.036], [-6.206, -7.52, 11.098], [-3.696, -2.58, 11.09], [-1.237, -2.548, 11.063], [-1.23, -0.005, 11.058], [-5.03, -1.264, 11.942], [-2.682, -4.097, 12.418], [-5.222, -5.973, 12.468], [-5.957, -4.295, 13.438], [-3.44, -5.782, 13.438], [-3.409, -2.745, 13.672], [-5.939, -7.36, 13.702], [-0.891, -1.27, 13.606], [-4.314, -4.292, 14.865], [-6.84, -5.794, 14.876], [-4.226, -1.284, 14.939], [-1.604, -2.846, 14.898], [-4.111, -7.26, 14.902], [-4.941, -2.778, 16.381], [-2.416, -1.279, 16.177], [-2.434, -7.34, 16.372], [-5.131, -5.791, 16.223], [-2.609, -4.306, 16.264], [-3.428, -5.9, 17.586], [-5.909, -4.214, 17.602], [-3.11, -2.752, 17.672], [-0.853, -1.28, 17.717], [-5.645, -7.345, 17.632], [-4.092, -4.291, 18.907], [-1.462, -2.759, 19.157], [-4.054, -1.274, 18.983], [-4.067, -7.378, 19.134], [-6.681, -5.791, 18.893]]}}], "notes_on_the_results": {"notes": ["the search could add or remove atoms at the chemical potentials given, as if from a reservoir, and the interface energy includes what that gained; had the two crystals been their only source, with pure elements left over, the same cells would give −4.32 J/m², or less if those elements reacted in turn"]}, "run_times": ["structure search with the learned potential PET-MAD, 3 runs (177 to 236 atoms): 1,050 to 1,409 s each on 16 vCPUs (AMD EPYC).", "r²SCAN relaxation in our DFT code (185 atoms): 529 s on 16 vCPUs (Intel Xeon).", "r²SCAN single point in our DFT code (185 atoms): 442 s on 16 vCPUs (Intel Xeon)."]}